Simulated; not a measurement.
{"formula": "Cu2GaTe3", "space_group": "Cc", "property": "Bader charges", "method": {"name": "r²SCAN+rVV10, with Bader's analysis of the density", "program": "our DFT code", "known_error": "In our tests on over 100 crystals, our DFT code's and VASP's mean charges of an element differed by 0.01 e in the median, and by about 0.3 e at most, in perchlorates, where our DFT code's match a calculation with all the electrons."}, "notes": ["Sites are numbered by element in the order of the structure's list, and are given only where an element's atoms differ by 0.05 e or more.", "A Bader charge is not an oxidation state: in a salt it's usually smaller, and in an alloy it also counts how the atoms share the space.", "Our own script averages the atoms' charges, and gives any maximum of the density on a bond between two like atoms of a non-metal or metalloid to those atoms.", "Electrons between the atoms, as in an electride, count as an atom's unless the density has a maximum there.", "The values leave out spin–orbit coupling."], "structure": {"cell": {"a": 7.288, "b": 12.584, "c": 7.222, "beta": 109.46}, "sites": [["Cu", "4a", 0, 0.0826, 0], ["Cu", "4a", 0.0073, 0.25, 0.5014], ["Ga", "4a", 0.0123, 0.4131, 0.0113], ["Te", "4a", 0.372, 0.0873, 0.1216], ["Te", "4a", 0.3756, 0.2563, 0.6301], ["Te", "4a", 0.3919, 0.4158, 0.1293]], "relaxed_in": "r²SCAN+rVV10", "starting_structure": "a calculated one from the Alexandria database"}, "values": {"mean_charges_e": {"Cu": 0.21, "Ga": 0.65, "Te": -0.36}, "charges_of_unlike_sites_e": {"Te1": -0.4, "Te2": -0.33, "Te3": -0.34}, "mean_basin_volumes_Å3": {"Cu": 16.5, "Ga": 18.1, "Te": 35.0}}, "ground_state": {"method": "r²SCAN+rVV10", "program": "our DFT code", "energy_above_hull_meV_per_atom": 0, "magnetic_order": "none"}, "run_times": {"this_property": ["Our DFT code, r²SCAN+rVV10 single point with Bader charges (12 atoms, 288 k-points): 55 s on 16 vCPUs (AMD EPYC)."]}}